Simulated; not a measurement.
{"formula": "MgCrF6", "space_group": "P312", "property": "altermagnetism and spin splitting", "method": {"name": "r²SCAN+U (U = 1 eV on Cr)", "program": "dft", "known_error": "Its classing of a given order agreed with a second analysis for all 137 antiferromagnets in our tests, so it is as sure as the calculated order and structure."}, "notes": ["These values belong to the calculated collinear order, which may well not be the real one, and another order would have others.", "In the calculated order, spins are opposed in all of the Cr–Cr pairs at 4.50 Å and in none at 4.78 Å. The real crystal's pattern can be another.", "The remaining notes are on the crystal's structure and ground state.", "In our tests on five chlorides and bromides, the gap in r²SCAN with a U was up to 1.5 eV too narrow. We have tested no fluoride, whose gap may be several eV too narrow.", "r²SCAN+U can choose the wrong magnetic order, or give one to a crystal that really has none."], "caution": "The crystal's structure or ground state is in some doubt; see the notes after the results.", "structure": {"cell": {"a": 4.783, "c": 4.504}, "sites": [["Mg", "1a", 0, 0, 0], ["Cr", "1d", "1/3", "2/3", 0.5], ["F", "6l", 0.0294, 0.352, 0.2614]], "relaxed_in": "r²SCAN+U (U = 1 eV on Cr)", "starting_structure": "a calculated one from the Alexandria database"}, "values": {"is_altermagnet": false, "largest_spin_moment_within_a_sphere_μB": 1.64}, "ground_state": {"method": "r²SCAN+U", "program": "dft", "energy_above_hull_meV_per_atom": 21, "magnetic_order": "antiferromagnetic", "kind_of_order_is_decided_in_this_method": false}, "notes_on_the_results": {"notes": ["It isn't an altermagnet, since a translation takes one spin's atoms to the other's, which makes the two spins' bands the same at every k-point. None of the orders that were searched is one.", "The remaining notes are on the crystal's structure and ground state.", "The crystal lies 21 meV per atom above another structure of this formula, a measured one (COD 1525281) in space group R-3.", "The magnetic order is undecided, since the lowest states are too close to rank with confidence.", "The gap depends on the order: in r²SCAN+U and on the same k-points, another state, with a net moment of 2.0 μB per formula unit, has a gap that is 0.18 eV narrower."]}}